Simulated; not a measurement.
{"material": "amorphous SiO₂/largely crystalline HfO₂ with an oxide layer of 75% Ra and 25% Dy", "family": "dipole layers between amorphous silica and largely crystalline hafnia", "design": {"dopant": "Ra", "codopant": "Dy", "share": 25}, "added_cations_1e14_per_cm2": {"Dy": 1.81, "Ra": 5.44}, "method": "Learned potentials made this structure. NEP89 quenched the two films, and PET-MAD relaxed them, and then, with every mass set to 25 u, melted the middle of the stack at 5000 K, held it at 3200 K for 4.5 ps, cooled it to 1400 K in 9 ps and then to 100 K, and relaxed it. r²SCAN in our DFT code at 500 eV (PAW, Γ point, dipole correction) then relaxed it for up to 12 steps, towards 0.12 eV/Å. Atoms tagged 0 stayed where the potentials put them, and those tagged 2 moved as one body. The undoped stacks' and crystalline oxides' values were calculated beforehand in our DFT code, with the same PAW files. A threshold shift is the vacuum step of a blank, which is the same stack with a layer of HfO₂, less this stack's. The learned potential is poor for open 4f shells, so it melted Y in place of Dy, and only the DFT relaxation tells the two apart. There Dy is trivalent, with its 4f electrons held in the core, so their levels are left out of the gap.", "check_against_measurements": "This method missed its check: for six elements, differences between mean shifts were 0.32 V off, where 0.25 was allowed and predicting no change gives 0.44. That supports a large change's direction, and not its size. The other quantities are unchecked. Measured with Dy alone, in other stacks: about −0.25 V from a 1 nm cap, of which an unknown share reached the interface (Van Elshocht et al., Journal of Vacuum Science and Technology B 27, 209, 2009). No measured shift was compared for Ra.", "limits": "There is no silicon channel, gate metal or fixed charge, and the layer was put at the interface by hand. The potentials have no explicit long-range electrostatics. PET-MAD's energies favour large dipoles more than r²SCAN's do, so it probably exaggerates differences between layers. The slab's free faces can set its gap. The melt's height is fixed by an assumed volume for each oxide, which the added thickness mostly repeats.", "note": "This is one small glass. Its step scatters from glass to glass by 0.6 to 1.2 V, depending on the layer, so only the mean of many is a prediction. A state's shares are as our DFT code divides it among the atoms, and another division would give other shares.", "caution": "Some of these results are doubtful; see the notes after them.", "zero_of_the_shifts": "The blank only adds HfO₂ to HfO₂, which should shift nothing, yet its vacuum step lies 0.26 ± 0.05 V from that of the stack with no layer, for an unknown cause. So the zero of these shifts is unsure by about that much, and those from the blank were mostly more negative than the measured ones.", "threshold_shift_of_all_cells_V": {"mean": -1.025, "standard_error": 0.08, "cells": 124, "mean_from_the_stack_with_no_layer": -0.768}, "r2SCAN": {"vacuum_step_hafnia_less_silica_eV": -0.79, "slab_gap_eV": 3.872, "highest_filled_state_shares": {"O": 0.93, "Si": 0.02, "Hf": 0.0, "Ra": 0.02, "Dy": 0.02}, "lowest_empty_state_shares": {"O": 0.44, "Si": 0.0, "Hf": 0.56, "Ra": 0.0, "Dy": 0.0}, "threshold_shift_V": -0.006, "largest_force_left_eV_per_angstrom": 0.104, "dopants": {"Dy": {"effective_coordination_number": 5.46, "oxygen_bond_angstrom": 2.307, "share_of_its_oxygens_on_Si": 0.36, "share_of_its_oxygens_on_Hf": 0.82}, "Ra": {"effective_coordination_number": 6.07, "oxygen_bond_angstrom": 2.803, "share_of_its_oxygens_on_Si": 0.19, "share_of_its_oxygens_on_Hf": 0.88}}, "Si_O_Si_bridges": 45, "oxygens_on_one_Si": 6, "O_O_bonds": 0}, "structure_from_the_learned_potentials": {"cell_angstrom": [10.5, 10.5, 30.0], "elements": "O Si O O Si O O O Si O O O Si Si O O Si O O Si Si Si O O O O O O O Si Si O O Si O Si Si O Si O O O O O O O Si O O Si O Si O Si O Si O O O Si O O O Si O O Si Si O O O O O O Hf O O Hf O Hf O Hf O O Hf O O O O O O Hf O O Hf Hf O O Hf O Hf O O O O O O Hf Hf Hf O Hf O Hf Hf O Hf O O O O Hf O O O Hf Hf O O Hf O O O Hf O O Hf O O O Hf O O O O O O O Ra Dy Ra O Dy Ra O O O Ra Ra Ra O", "tags": "11101001111001111000000001101101110011010000100011111010011010010000101122212222121121212211212111112211211111222112112211221221122212111222122111111111111111111", "positions_angstrom": [[9.021, 6.114, 12.211], [10.053, 10.328, 11.421], [5.965, 6.154, 9.278], [5.727, 4.44, 7.452], [3.321, 8.304, 11.153], [9.86, 3.636, 6.052], [4.069, 10.345, 7.791], [7.623, 8.184, 10.686], [1.045, 1.036, 13.446], [6.925, 3.897, 9.877], [3.834, 7.421, 12.437], [3.89, 1.062, 5.448], [5.192, 7.603, 6.236], [5.941, 0.912, 11.114], [0.617, 5.765, 10.439], [3.177, 5.831, 9.354], [1.665, 6.484, 9.453], [2.062, 2.992, 5.801], [9.553, 6.292, 6.21], [6.739, 4.906, 8.61], [4.602, 10.347, 6.246], [10.162, 10.208, 6.678], [0.714, 2.523, 7.988], [4.682, 3.587, 5.364], [3.867, 2.398, 7.707], [8.659, 10.11, 12.295], [2.237, 1.706, 12.532], [0.279, 1.008, 5.881], [8.971, 2.451, 9.271], [8.576, 8.68, 9.476], [3.622, 2.554, 6.087], [1.979, 7.884, 10.298], [4.671, 1.522, 11.924], [7.439, 9.06, 12.031], [6.201, 0.14, 6.413], [4.479, 6.776, 9.08], [0.088, 5.91, 11.977], [0.119, 1.14, 10.573], [4.22, 1.172, 8.733], [3.044, 1.267, 9.888], [7.399, 4.626, 5.476], [4.439, 8.884, 5.538], [8.222, 4.952, 7.923], [5.248, 6.187, 5.442], [5.604, 1.021, 9.528], [1.017, 6.368, 7.918], [5.783, 4.693, 5.859], [9.318, 7.638, 8.546], [7.196, 8.078, 13.306], [9.754, 3.548, 13.109], [3.186, 9.843, 11.671], [3.204, 0.959, 11.47], [0.61, 10.195, 12.626], [8.778, 4.847, 6.376], [6.098, 9.956, 11.822], [7.301, 9.563, 6.916], [8.658, 9.953, 6.137], [10.25, 2.039, 13.526], [0.749, 6.879, 13.085], [10.303, 7.266, 7.302], [7.311, 1.684, 11.253], [10.142, 0.188, 8.232], [4.367, 7.405, 7.607], [8.042, 2.926, 10.515], [7.586, 9.566, 8.518], [0.325, 8.695, 6.648], [10.347, 1.604, 9.0], [0.586, 2.57, 6.373], [8.801, 3.49, 11.813], [6.732, 8.081, 6.513], [9.879, 9.225, 10.288], [4.503, 8.065, 10.075], [8.79, 9.536, 22.622], [5.29, 6.813, 22.821], [1.791, 8.287, 24.206], [3.496, 1.341, 20.966], [3.532, 1.891, 24.63], [0.037, 0.45, 23.1], [5.283, 4.283, 22.624], [0.037, 5.699, 23.107], [2.477, 8.164, 17.063], [5.292, 8.286, 24.211], [3.0, 3.401, 19.414], [4.407, 7.514, 15.148], [7.038, 0.449, 23.108], [5.386, 5.145, 13.871], [7.036, 1.888, 24.636], [7.358, 6.579, 15.824], [0.04, 9.582, 24.574], [1.788, 6.812, 22.819], [3.575, 5.182, 16.823], [8.83, 9.984, 20.333], [1.787, 1.563, 22.814], [7.55, 8.364, 19.7], [8.784, 3.035, 24.211], [1.897, 8.485, 20.64], [3.719, 5.316, 20.947], [9.155, 8.615, 17.018], [10.172, 4.39, 16.522], [8.8, 6.259, 18.497], [1.785, 3.035, 24.208], [7.043, 9.582, 24.584], [10.218, 8.312, 20.216], [1.518, 0.594, 14.887], [3.54, 7.143, 24.63], [7.203, 0.445, 21.031], [3.964, 8.2, 20.577], [4.43, 3.172, 20.886], [2.664, 3.282, 17.306], [4.128, 7.142, 17.089], [0.037, 1.888, 24.632], [3.538, 5.7, 23.105], [8.789, 6.813, 22.82], [5.439, 6.988, 13.605], [1.612, 1.438, 19.979], [8.787, 1.566, 22.818], [1.54, 4.838, 20.089], [2.085, 9.95, 19.465], [3.542, 9.585, 24.582], [0.041, 7.14, 24.635], [0.574, 3.095, 20.39], [8.803, 6.815, 20.379], [5.295, 9.533, 22.625], [5.288, 1.562, 22.822], [1.272, 3.478, 15.823], [8.791, 8.286, 24.208], [7.037, 5.698, 23.109], [0.052, 0.458, 20.99], [10.479, 6.284, 15.922], [3.537, 0.449, 23.104], [7.028, 4.331, 24.585], [1.794, 9.534, 22.621], [10.38, 5.663, 20.997], [5.284, 3.037, 24.21], [1.84, 6.834, 19.524], [5.683, 8.645, 17.264], [5.165, 6.655, 20.429], [8.779, 4.285, 22.627], [7.042, 7.139, 24.636], [1.785, 4.284, 22.625], [7.497, 7.677, 17.491], [0.03, 4.331, 24.581], [3.533, 4.334, 24.582], [5.807, 2.866, 19.706], [8.759, 0.608, 18.795], [0.545, 4.373, 12.557], [7.016, 5.915, 20.994], [1.507, 1.708, 18.015], [6.258, 4.024, 16.203], [9.052, 6.741, 14.273], [2.541, 5.282, 14.157], [9.209, 4.296, 14.464], [0.512, 7.369, 17.732], [3.841, 10.358, 15.392], [4.132, 2.247, 16.574], [0.87, 4.8, 18.166], [5.479, 6.386, 18.539], [8.458, 3.004, 20.043], [9.839, 0.725, 16.516], [5.27, 10.439, 19.371], [8.738, 3.238, 17.162]]}, "structure_after_r2SCAN": {"cell_angstrom": [10.5, 10.5, 30.0], "elements": "O Si O O Si O O O Si O O O Si Si O O Si O O Si Si Si O O O O O O O Si Si O O Si O Si Si O Si O O O O O O O Si O O Si O Si O Si O Si O O O Si O O O Si O O Si Si O O O O O O Hf O O Hf O Hf O Hf O O Hf O O O O O O Hf O O Hf Hf O O Hf O Hf O O O O O O Hf Hf Hf O Hf O Hf Hf O Hf O O O O Hf O O O Hf Hf O O Hf O O O Hf O O Hf O O O Hf O O O O O O O Ra Dy Ra O Dy Ra O O O Ra Ra Ra O", "tags": "11101001111001111000000001101101110011010000100011111010011010010000101122212222121121212211212111112211211111222112112211221221122212111222122111111111111111111", "positions_angstrom": [[9.005, 6.122, 12.182], [10.08, 10.343, 11.394], [5.97, 6.162, 9.261], [5.727, 4.44, 7.452], [3.32, 8.308, 11.128], [9.86, 3.636, 6.052], [4.069, 10.345, 7.791], [7.645, 8.186, 10.677], [1.061, 1.046, 13.433], [6.937, 3.911, 9.876], [3.826, 7.388, 12.37], [3.89, 1.062, 5.448], [5.192, 7.603, 6.236], [5.938, 0.94, 11.095], [0.611, 5.774, 10.412], [3.183, 5.825, 9.35], [1.67, 6.486, 9.448], [2.062, 2.992, 5.801], [9.553, 6.292, 6.21], [6.739, 4.906, 8.61], [4.602, 10.347, 6.246], [10.162, 10.208, 6.678], [0.714, 2.523, 7.988], [4.682, 3.587, 5.364], [3.867, 2.398, 7.707], [8.652, 10.182, 12.2], [2.222, 1.713, 12.484], [0.279, 1.008, 5.881], [8.958, 2.428, 9.267], [8.592, 8.688, 9.476], [3.622, 2.554, 6.087], [1.987, 7.902, 10.243], [4.668, 1.533, 11.904], [7.459, 9.097, 11.998], [6.201, 0.14, 6.413], [4.479, 6.776, 9.08], [0.076, 5.953, 11.95], [0.153, 1.15, 10.551], [4.22, 1.172, 8.733], [3.046, 1.26, 9.873], [7.399, 4.626, 5.476], [4.439, 8.884, 5.538], [8.222, 4.952, 7.923], [5.248, 6.187, 5.442], [5.617, 1.056, 9.503], [1.017, 6.368, 7.918], [5.783, 4.693, 5.859], [9.318, 7.638, 8.546], [7.256, 8.155, 13.296], [9.804, 3.592, 13.101], [3.188, 9.843, 11.643], [3.204, 0.956, 11.462], [0.606, 10.207, 12.609], [8.778, 4.847, 6.376], [6.109, 9.968, 11.753], [7.301, 9.563, 6.916], [8.658, 9.953, 6.137], [10.286, 2.08, 13.525], [0.727, 6.981, 12.997], [10.303, 7.266, 7.302], [7.288, 1.733, 11.266], [10.142, 0.188, 8.232], [4.367, 7.405, 7.607], [8.057, 2.945, 10.524], [7.586, 9.566, 8.518], [0.325, 8.695, 6.648], [10.347, 1.604, 9.0], [0.586, 2.57, 6.373], [8.857, 3.493, 11.793], [6.732, 8.081, 6.513], [9.907, 9.231, 10.266], [4.505, 8.084, 10.043], [8.873, 9.71, 22.562], [5.374, 6.988, 22.761], [1.875, 8.462, 24.147], [3.583, 1.489, 20.917], [3.616, 2.066, 24.571], [0.121, 0.625, 23.041], [5.367, 4.458, 22.564], [0.121, 5.874, 23.048], [2.572, 8.167, 17.031], [5.376, 8.461, 24.152], [3.09, 3.567, 19.359], [4.473, 7.604, 15.067], [7.122, 0.624, 23.048], [5.467, 5.236, 13.776], [7.12, 2.063, 24.576], [7.393, 6.646, 15.793], [0.124, 9.757, 24.514], [1.872, 6.987, 22.759], [3.696, 5.245, 16.734], [8.882, 10.132, 20.28], [1.871, 1.738, 22.755], [7.608, 8.489, 19.664], [8.868, 3.21, 24.152], [1.976, 8.63, 20.578], [3.82, 5.483, 20.887], [9.222, 8.673, 16.92], [10.294, 4.455, 16.46], [8.893, 6.384, 18.462], [1.868, 3.209, 24.148], [7.127, 9.757, 24.524], [10.292, 8.467, 20.176], [1.548, 0.588, 14.852], [3.624, 7.318, 24.571], [7.293, 0.616, 21.009], [4.031, 8.333, 20.544], [4.517, 3.323, 20.828], [2.785, 3.379, 17.259], [4.242, 7.185, 17.003], [0.12, 2.063, 24.572], [3.622, 5.874, 23.046], [8.873, 6.988, 22.76], [5.483, 7.062, 13.526], [1.705, 1.582, 19.936], [8.871, 1.74, 22.759], [1.623, 4.982, 20.018], [2.179, 10.087, 19.412], [3.626, 9.76, 24.522], [0.125, 7.315, 24.575], [0.675, 3.246, 20.335], [8.89, 6.959, 20.327], [5.379, 9.708, 22.566], [5.372, 1.736, 22.762], [1.384, 3.533, 15.77], [8.875, 8.461, 24.149], [7.121, 5.873, 23.049], [0.115, 0.628, 20.918], [10.57, 6.344, 15.832], [3.621, 0.624, 23.045], [7.112, 4.506, 24.526], [1.878, 9.709, 22.561], [10.466, 5.815, 20.945], [5.368, 3.212, 24.15], [1.897, 6.977, 19.478], [5.764, 8.747, 17.21], [5.267, 6.821, 20.371], [8.862, 4.46, 22.568], [7.126, 7.314, 24.576], [1.868, 4.458, 22.565], [7.568, 7.761, 17.441], [0.114, 4.506, 24.522], [3.617, 4.509, 24.522], [5.876, 3.001, 19.657], [8.726, 0.691, 18.726], [0.576, 4.436, 12.545], [7.104, 6.066, 20.953], [1.597, 1.834, 17.981], [6.373, 4.088, 16.113], [9.08, 6.775, 14.258], [2.581, 5.399, 14.107], [9.228, 4.353, 14.43], [0.566, 7.433, 17.658], [3.812, 10.382, 15.626], [4.249, 2.325, 16.597], [0.948, 4.958, 18.098], [5.576, 6.496, 18.492], [8.547, 3.182, 19.948], [9.94, 0.841, 16.517], [5.393, 10.556, 19.348], [8.844, 3.361, 17.126]]}, "notes_on_the_results": {"known_limit": "Where our DFT code holds a lanthanide's 4f shell in the core, it uses pslibrary's PAW files with an added f projector. That projector was set by agreement with VASP, so a repeat in VASP isn't wholly independent. "}, "run_times": ["melt and quench of 2 cells with the learned potential PET-MAD, 64 runs (161 atoms): 2,037 to 5,938 s each on 4 vCPUs (AMD EPYC, Intel Xeon).", "r²SCAN relaxation in our DFT code, 127 runs (161 atoms): 320 to 2,757 s each on 16 vCPUs (AMD EPYC, Intel Xeon).", "HSE06 single point in our DFT code, 4 runs (161 atoms): 553 to 1,303 s each on 16 vCPUs (AMD EPYC, Intel Xeon)."]}